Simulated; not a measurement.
{"formula": "LiClF", "space_group": "P-1", "property": "electric field gradients and quadrupole couplings", "method": {"name": "r²SCAN+rVV10", "program": "dft", "known_error": "In our tests on 74 crystals, 83 quadrupole couplings of various elements lay typically 10% from the measured ones, and within 25% four times in five, though small ones can be far off."}, "notes": ["The gradients are for atoms at rest. Vzz is the tensor's principal value of largest size. A coupling is the size of eQVzz/h, for the isotope's tabulated quadrupole moment Q (Stone, IAEA, INDC(NDS)-0833, 2021).", "The remaining notes are on the crystal's structure and ground state.", "The gap of a halide in r²SCAN+rVV10 is typically 25 to 35% too narrow, by our tests."], "values": {"sites": {"Li": {"Vzz_1e21_V_per_m2": 0.27, "asymmetry": 0.1, "isotope": "7Li", "quadrupole_coupling_size_MHz": 0.265, "highest_NQR_line_MHz": 0.133}, "Cl": {"Vzz_1e21_V_per_m2": 54.0, "asymmetry": 0.02, "Vzz_axis": "towards a neighbouring Cl", "isotope": "35Cl", "quadrupole_coupling_size_MHz": 107, "highest_NQR_line_MHz": 53.4}, "F": {"Vzz_1e21_V_per_m2": 0.95, "asymmetry": 0.57}}}, "structure": {"cell": {"a": 3.647, "b": 3.75, "c": 7.187, "alpha": 93.53, "beta": 93.03, "gamma": 90.15}, "sites": [["Li", "2i", 0.2527, 0.2515, 0.0205], ["Cl", "2i", 0.0823, 0.5884, 0.3793], ["F", "2i", 0.2563, 0.7573, 0.0504]], "relaxed_in": "r²SCAN+rVV10", "starting_structure": "a calculated one from the Alexandria database"}, "ground_state": {"method": "r²SCAN+rVV10", "program": "dft", "energy_above_hull_meV_per_atom": 108, "magnetic_order": "none"}, "notes_on_the_results": {"notes": ["By Löwdin's projections, Cl's p orbital along the axis of Vzz holds 1.07 electrons, and the two across it 1.98 each on average. These counts move charge from anions to cations, so they compare only between sites with like neighbours, and to about 0.03 electron. In our tests such counts followed large changes of a gradient, but not always those of about 10%."]}, "run_times": {"this_property": ["r²SCAN+rVV10 single point with electric field gradients (6 atoms, 392 k-points): 6 s on 16 vCPUs (Intel Xeon).", "r²SCAN+rVV10 single point (6 atoms, 392 k-points): 10 s on 16 vCPUs (Intel Xeon).", "Together these used 4.3 vCPU-minutes."]}}